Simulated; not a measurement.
{"material": "amorphous SiO₂/largely crystalline HfO₂ with an oxide layer of 75% Ta and 25% Cs", "family": "dipole layers between amorphous silica and largely crystalline hafnia", "design": {"dopant": "Ta", "codopant": "Cs", "share": 25}, "added_cations_1e14_per_cm2": {"Cs": 1.81, "Ta": 5.44}, "method": "Learned potentials made this structure. NEP89 quenched the two films, and PET-MAD relaxed them, and then, with every mass set to 25 u, melted the middle of the stack at 5000 K, held it at 3200 K for 4.5 ps, cooled it to 1400 K in 9 ps and then to 100 K, and relaxed it. r²SCAN at 500 eV (PAW, Γ point, dipole correction) then relaxed it for up to 12 steps, towards 0.12 eV/Å. Atoms tagged 0 stayed where the potentials put them, and those tagged 2 moved as one body. The undoped stacks' and crystalline oxides' values were calculated beforehand in the DFT code, with the same PAW files. A threshold shift is the vacuum step of a blank, which is the same stack with a layer of HfO₂, less this stack's.", "check_against_measurements": "This method missed its check: for six elements, differences between mean shifts were 0.32 V off, where 0.25 was allowed and predicting no change gives 0.44. That supports a large change's direction, and not its size. The other quantities are unchecked. No measured shift was compared for Cs.", "limits": "There is no silicon channel, gate metal or fixed charge, and the layer was put at the interface by hand. The potentials have no explicit long-range electrostatics. PET-MAD's energies favour large dipoles more than r²SCAN's do, so it probably exaggerates differences between layers. The slab's free faces can set its gap. The melt's height is fixed by an assumed volume for each oxide, which the added thickness mostly repeats.", "note": "This is one small glass. Its step scatters from glass to glass by 0.6 to 1.2 V, depending on the layer, so only the mean of many is a prediction. A state's shares are as the DFT code divides it among the atoms, and another division would give other shares.", "zero_of_the_shifts": "The blank only adds HfO₂ to HfO₂, which should shift nothing, yet its vacuum step lies 0.26 ± 0.05 V from that of the stack with no layer, for an unknown cause. So the zero of these shifts is unsure by about that much, and those from the blank were mostly more negative than the measured ones.", "threshold_shift_of_all_cells_V": {"mean": -0.837, "standard_error": 0.093, "cells": 128, "mean_from_the_stack_with_no_layer": -0.572}, "r2SCAN": {"vacuum_step_hafnia_less_silica_eV": -2.158, "slab_gap_eV": 3.623, "highest_filled_state_shares": {"O": 0.95, "Si": 0.04, "Hf": 0.0, "Ta": 0.01, "Cs": 0.0}, "lowest_empty_state_shares": {"O": 0.37, "Si": 0.0, "Hf": 0.21, "Ta": 0.42, "Cs": 0.0}, "threshold_shift_V": 0.869, "largest_force_left_eV_per_angstrom": 0.116, "dopants": {"Cs": {"effective_coordination_number": 7.16, "oxygen_bond_angstrom": 3.253, "share_of_its_oxygens_on_Si": 0.47, "share_of_its_oxygens_on_Hf": 0.35}, "Ta": {"effective_coordination_number": 5.14, "oxygen_bond_angstrom": 1.953, "share_of_its_oxygens_on_Si": 0.2, "share_of_its_oxygens_on_Hf": 0.6}}, "Si_O_Si_bridges": 46, "oxygens_on_one_Si": 5, "O_O_bonds": 0}, "structure_from_the_learned_potentials": {"cell_angstrom": [10.5, 10.5, 30.0], "elements": "O O O Si O Si Si Si Si O O O Si O O Si O O Si O Si O O Si O Si O Si O Si O O O O O Si O O Si O Si O O O O O O Si O O O O O O O Si O Si Si Si Si O Si O O O O O Si O O O O Hf O Hf Hf O O O O O O O O O Hf Hf O O O Hf O Hf O O O O Hf O Hf O O O Hf O Hf Hf O O O O Hf Hf Hf O Hf Hf O Hf O O O Hf Hf Hf O O O Hf O Hf O O O O O O O O Hf O O O Ta O O O O O Ta Cs O O O Ta O O O Ta Ta O O O O O Ta Cs", "tags": "101001111001011111000011000010001111110101010010000100011110101101010100221221221222211121211122222122112111212212211112111122121221112121111222111111111111111111111111", "positions_angstrom": [[3.519, 5.522, 9.572], [8.64, 5.703, 7.622], [2.033, 9.87, 9.502], [5.654, 4.928, 6.812], [6.681, 10.021, 8.922], [6.014, 0.954, 9.22], [6.817, 3.36, 13.921], [0.75, 6.287, 10.217], [2.494, 4.266, 9.687], [6.353, 4.644, 8.259], [8.553, 8.902, 7.504], [8.028, 1.591, 17.151], [1.719, 0.686, 8.603], [8.485, 0.248, 12.218], [6.879, 4.242, 12.531], [9.496, 9.678, 11.58], [4.617, 0.594, 9.938], [0.53, 9.956, 11.808], [2.967, 1.622, 6.034], [2.766, 3.223, 5.723], [8.082, 9.222, 9.001], [2.188, 3.916, 8.092], [7.375, 7.923, 9.697], [1.752, 0.205, 11.008], [8.873, 7.211, 5.475], [7.969, 4.474, 8.469], [9.904, 9.843, 5.463], [2.728, 4.519, 6.677], [6.884, 1.85, 13.268], [0.227, 0.651, 6.004], [0.451, 7.987, 6.845], [4.494, 1.259, 5.541], [8.862, 2.782, 11.788], [9.231, 9.75, 9.973], [8.186, 4.557, 10.054], [3.26, 7.126, 9.529], [1.313, 1.51, 9.953], [6.98, 6.99, 11.815], [8.563, 2.838, 6.081], [3.076, 9.9, 11.714], [8.208, 5.837, 6.051], [6.928, 1.64, 10.432], [2.876, 1.287, 7.628], [4.593, 1.314, 12.406], [8.455, 3.114, 7.695], [5.592, 3.574, 5.947], [9.796, 6.915, 10.539], [9.53, 8.482, 6.291], [0.432, 0.506, 7.62], [6.58, 5.996, 6.004], [1.726, 0.815, 5.342], [1.982, 7.31, 10.565], [4.114, 5.325, 6.938], [0.811, 6.047, 8.631], [7.326, 1.817, 5.666], [8.673, 6.936, 11.764], [5.758, 9.367, 11.639], [4.537, 10.465, 11.435], [6.134, 7.973, 10.777], [1.43, 6.865, 7.379], [7.728, 1.613, 11.885], [1.761, 5.754, 6.228], [8.262, 4.273, 11.657], [1.194, 4.751, 10.627], [8.563, 4.352, 5.396], [3.976, 6.486, 15.419], [5.712, 1.647, 7.78], [4.709, 7.684, 10.052], [5.797, 2.002, 6.209], [9.08, 8.35, 12.442], [2.737, 7.598, 8.009], [9.898, 2.016, 5.7], [8.235, 3.033, 22.845], [9.708, 10.032, 24.229], [0.74, 7.1, 16.294], [9.71, 3.032, 24.229], [1.871, 8.282, 23.126], [9.331, 10.094, 18.929], [0.504, 4.78, 24.597], [2.984, 6.532, 22.842], [8.087, 3.436, 14.924], [5.705, 6.534, 22.648], [8.563, 1.284, 24.658], [3.312, 4.782, 24.656], [8.233, 6.536, 22.845], [3.26, 3.165, 10.611], [5.602, 3.158, 20.581], [2.638, 1.271, 18.93], [0.503, 8.283, 24.6], [2.584, 1.633, 17.023], [5.704, 10.033, 22.648], [5.629, 9.887, 20.532], [3.989, 2.739, 19.506], [0.301, 6.523, 20.452], [0.458, 3.032, 22.641], [5.752, 1.282, 24.605], [2.986, 3.033, 22.841], [8.564, 8.285, 24.658], [4.458, 3.031, 24.232], [4.102, 6.476, 19.052], [7.121, 1.284, 23.133], [3.311, 1.283, 24.655], [1.867, 1.504, 12.293], [0.006, 2.158, 15.936], [7.123, 4.784, 23.131], [9.465, 6.351, 18.885], [5.501, 6.545, 20.526], [0.196, 10.055, 20.472], [0.455, 10.031, 22.642], [4.409, 4.809, 20.886], [0.456, 6.533, 22.643], [8.564, 4.785, 24.657], [8.228, 8.302, 19.104], [7.119, 8.284, 23.135], [1.873, 4.781, 23.126], [4.046, 10.324, 19.365], [2.949, 8.365, 19.311], [2.966, 4.707, 19.439], [6.923, 4.809, 21.002], [4.455, 10.032, 24.232], [8.75, 6.445, 14.952], [1.486, 3.114, 18.93], [9.317, 3.088, 18.794], [1.665, 3.279, 16.301], [1.872, 1.283, 23.125], [9.709, 6.533, 24.229], [6.91, 8.274, 20.966], [5.753, 4.782, 24.602], [1.674, 6.51, 18.888], [4.456, 6.531, 24.232], [5.707, 3.032, 22.647], [8.074, 1.214, 19.118], [9.644, 8.236, 20.607], [4.391, 8.267, 20.776], [3.311, 8.282, 24.654], [1.634, 8.229, 20.95], [0.503, 1.284, 24.597], [6.586, 1.272, 20.878], [1.588, 4.797, 20.971], [1.578, 1.305, 20.902], [0.181, 3.0, 20.47], [2.983, 10.033, 22.842], [8.232, 10.034, 22.845], [5.751, 8.282, 24.607], [8.136, 4.823, 19.301], [6.856, 9.933, 18.952], [2.956, 4.662, 17.378], [5.491, 3.819, 14.722], [3.054, 8.204, 17.271], [6.891, 3.225, 19.087], [3.811, 4.79, 14.517], [6.881, 8.841, 14.842], [8.512, 7.96, 17.165], [2.923, 2.924, 14.449], [6.982, 6.455, 19.126], [2.466, 6.505, 16.74], [3.67, 4.712, 12.711], [1.542, 9.967, 18.976], [9.532, 4.748, 20.712], [8.993, 3.108, 16.565], [9.42, 6.356, 16.565], [10.488, 4.512, 16.721], [9.494, 1.335, 20.681], [2.005, 5.061, 15.176], [9.067, 5.48, 12.359], [8.117, 4.857, 17.287], [3.261, 2.648, 12.459], [1.231, 9.971, 15.158]]}, "structure_after_r2SCAN": {"cell_angstrom": [10.5, 10.5, 30.0], "elements": "O O O Si O Si Si Si Si O O O Si O O Si O O Si O Si O O Si O Si O Si O Si O O O O O Si O O Si O Si O O O O O O Si O O O O O O O Si O Si Si Si Si O Si O O O O O Si O O O O Hf O Hf Hf O O O O O O O O O Hf Hf O O O Hf O Hf O O O O Hf O Hf O O O Hf O Hf Hf O O O O Hf Hf Hf O Hf Hf O Hf O O O Hf Hf Hf O O O Hf O Hf O O O O O O O O Hf O O O Ta O O O O O Ta Cs O O O Ta O O O Ta Ta O O O O O Ta Cs", "tags": "101001111001011111000011000010001111110101010010000100011110101101010100221221221222211121211122222122112111212212211112111122121221112121111222111111111111111111111111", "positions_angstrom": [[3.55, 5.521, 9.552], [8.64, 5.703, 7.622], [2.027, 9.873, 9.507], [5.654, 4.928, 6.812], [6.681, 10.021, 8.922], [6.0, 0.946, 9.209], [6.867, 3.413, 13.824], [0.777, 6.279, 10.22], [2.524, 4.272, 9.664], [6.353, 4.644, 8.259], [8.553, 8.902, 7.504], [8.23, 1.727, 16.877], [1.719, 0.686, 8.603], [8.42, 0.215, 12.188], [6.885, 4.232, 12.403], [9.488, 9.686, 11.57], [4.601, 0.544, 9.902], [0.509, 10.036, 11.818], [2.967, 1.622, 6.034], [2.766, 3.223, 5.723], [8.082, 9.222, 9.001], [2.188, 3.916, 8.092], [7.388, 7.916, 9.689], [1.749, 0.231, 11.0], [8.873, 7.211, 5.475], [7.969, 4.474, 8.469], [9.904, 9.843, 5.463], [2.728, 4.519, 6.677], [6.9, 1.878, 13.256], [0.227, 0.651, 6.004], [0.451, 7.987, 6.845], [4.494, 1.259, 5.541], [8.884, 2.744, 11.749], [9.245, 9.736, 9.962], [8.245, 4.564, 10.031], [3.283, 7.12, 9.516], [1.303, 1.521, 9.944], [7.023, 6.99, 11.822], [8.563, 2.838, 6.081], [3.065, 9.899, 11.715], [8.208, 5.837, 6.051], [6.891, 1.651, 10.425], [2.876, 1.287, 7.628], [4.635, 1.297, 12.347], [8.455, 3.114, 7.695], [5.592, 3.574, 5.947], [9.834, 6.897, 10.578], [9.53, 8.482, 6.291], [0.432, 0.506, 7.62], [6.58, 5.996, 6.004], [1.726, 0.815, 5.342], [2.016, 7.296, 10.564], [4.114, 5.325, 6.938], [0.811, 6.047, 8.631], [7.326, 1.817, 5.666], [8.718, 6.914, 11.811], [5.751, 9.337, 11.627], [4.532, 10.43, 11.402], [6.158, 7.949, 10.771], [1.43, 6.865, 7.379], [7.717, 1.609, 11.856], [1.761, 5.754, 6.228], [8.312, 4.246, 11.608], [1.245, 4.748, 10.627], [8.563, 4.352, 5.396], [4.123, 6.657, 15.126], [5.712, 1.647, 7.78], [4.734, 7.672, 10.037], [5.797, 2.002, 6.209], [9.119, 8.353, 12.436], [2.737, 7.598, 8.009], [9.898, 2.016, 5.7], [8.444, 3.188, 22.517], [9.918, 10.187, 23.901], [0.867, 7.287, 16.01], [9.92, 3.187, 23.901], [2.081, 8.437, 22.798], [9.529, 10.242, 18.63], [0.714, 4.935, 24.269], [3.194, 6.687, 22.514], [8.209, 3.574, 14.709], [5.915, 6.689, 22.32], [8.773, 1.438, 24.33], [3.522, 4.937, 24.328], [8.442, 6.69, 22.518], [3.314, 3.14, 10.523], [5.808, 3.307, 20.252], [2.848, 1.418, 18.62], [0.713, 8.438, 24.272], [2.742, 1.748, 16.733], [5.914, 10.187, 22.32], [5.83, 10.043, 20.209], [4.19, 2.89, 19.192], [0.517, 6.678, 20.13], [0.667, 3.186, 22.313], [5.962, 1.437, 24.277], [3.196, 3.187, 22.513], [8.773, 8.439, 24.33], [4.668, 3.186, 23.904], [4.295, 6.643, 18.742], [7.331, 1.438, 22.805], [3.52, 1.438, 24.327], [1.939, 1.544, 12.266], [0.171, 2.332, 15.655], [7.332, 4.938, 22.804], [9.662, 6.52, 18.591], [5.702, 6.706, 20.201], [0.397, 10.212, 20.155], [0.665, 10.186, 22.314], [4.627, 4.962, 20.549], [0.665, 6.688, 22.315], [8.774, 4.94, 24.329], [8.43, 8.456, 18.815], [7.329, 8.438, 22.807], [2.083, 4.935, 22.798], [4.25, 10.471, 19.042], [3.159, 8.543, 18.983], [3.189, 4.859, 19.106], [7.135, 4.962, 20.682], [4.665, 10.187, 23.904], [8.867, 6.605, 14.662], [1.681, 3.286, 18.572], [9.513, 3.262, 18.504], [1.809, 3.437, 16.088], [2.082, 1.438, 22.797], [9.918, 6.688, 23.901], [7.118, 8.438, 20.647], [5.962, 4.936, 24.274], [1.866, 6.63, 18.537], [4.665, 6.686, 23.904], [5.917, 3.186, 22.319], [8.269, 1.355, 18.822], [9.862, 8.39, 20.304], [4.602, 8.427, 20.449], [3.52, 8.437, 24.326], [1.854, 8.366, 20.618], [0.713, 1.438, 24.269], [6.796, 1.426, 20.557], [1.809, 4.945, 20.64], [1.79, 1.479, 20.575], [0.394, 3.166, 20.144], [3.193, 10.187, 22.514], [8.442, 10.188, 22.517], [5.961, 8.437, 24.279], [8.34, 4.985, 19.006], [7.054, 10.087, 18.637], [3.207, 4.821, 17.05], [5.596, 3.906, 14.681], [3.212, 8.369, 16.954], [7.09, 3.384, 18.771], [3.964, 4.917, 14.34], [6.728, 8.872, 14.735], [8.658, 8.116, 16.874], [3.037, 3.06, 14.315], [7.177, 6.62, 18.819], [2.589, 6.666, 16.448], [3.862, 4.751, 12.545], [1.739, 10.123, 18.671], [9.746, 4.909, 20.415], [9.171, 3.267, 16.307], [9.56, 6.525, 16.26], [10.642, 4.693, 16.466], [9.709, 1.498, 20.367], [2.129, 5.24, 14.936], [9.105, 5.431, 12.353], [8.277, 5.031, 17.005], [3.35, 2.668, 12.368], [1.346, 10.148, 14.897]]}, "run_times": ["melt and quench of 2 cells with the learned potential PET-MAD, 64 runs (168 atoms): 2,110 to 6,771 s each on 4 vCPUs (AMD EPYC, Intel Xeon).", "r²SCAN relaxation, 128 runs (168 atoms): 144 to 1,174 s each on 16 vCPUs (AMD EPYC, Intel Xeon).", "HSE06 single point, 4 runs (168 atoms): 467 to 1,101 s each on 16 vCPUs (AMD EPYC)."]}